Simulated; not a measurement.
{"formula": "Sr2ScNbO6", "space_group": "C2/m", "property": "quasiparticle band gap", "method": {"name": "G₀W₀ from r²SCAN, without phonons or spin–orbit coupling, but for the values that name the coupling", "program": "dft", "known_error": "In our tests on 47 oxides of early transition metals, G₀W₀ from r²SCAN was nearly always too wide: by 0.3 eV on average against ten band gaps, and by 1.2 against 37 edges of absorption. With Ti, V or Cr that is probably partly because our basis is incomplete."}, "notes": ["For the gap with spin–orbit coupling, each band edge is moved as the coupling moves it in r²SCAN.", "Excitons absorb light below this gap: by some tens of meV in a covalent semiconductor, by up to several tenths of an eV in an oxide, and by 1 to 4 eV where molecular ions or separate groups, such as NO₂⁻ or VO₄³⁻, hold them.", "The DFT code gives the quasiparticle levels, and our own scripts extrapolate them in plane waves and k-points and interpolate them onto a denser mesh of k-points.", "Coordinates of k are in the reciprocal axes of the conventional cell."], "values": {"band_gap_eV": 5.04, "gap_type": "indirect, but nearly direct", "valence_top_at": "zone-boundary point k = (1, 0, 0)", "conduction_bottom_at": "Γ", "least_direct_gap_eV": 5.1, "least_direct_gap_at": "near k = (0.36, 0, 0)", "numerical_error_eV": 0.07, "quasiparticle_weight_at_valence_top": 0.76, "quasiparticle_weight_at_conduction_bottom": 0.8, "gap_between_the_same_states_in_r²SCAN_eV": 3.48, "gap_between_the_same_states_with_bare_exchange_eV": 14.1, "band_gap_with_spin_orbit_eV": 5.03, "gap_type_with_spin_orbit": "indirect", "least_direct_gap_with_spin_orbit_eV": 5.1}, "structure": {"cell": {"a": 9.852, "b": 5.699, "c": 5.731, "beta": 125.46}, "sites": [["Sr", "4i", 0.2498, 0, 0.7438], ["Sc", "2a", 0, 0, 0], ["Nb", "2d", 0, 0.5, 0.5], ["O", "4i", 0.2569, 0, 0.1907], ["O", "8j", 0.0355, 0.2555, 0.2926]], "relaxed_in": "r²SCAN", "starting_structure": "a calculated one from the Open Quantum Materials Database"}, "ground_state": {"method": "r²SCAN", "program": "dft", "energy_above_hull_meV_per_atom": 0, "band_gap_eV": 3.48, "magnetic_order": "none"}, "notes_on_the_results": {"notes": ["Other k-points, in another valley or along a flat band, lie so near an edge in energy that whether the gap is direct is too close to tell. Taken at face value, the valence band is about as high at a point near k = (0.67, 0, 0) as at the zone-boundary point k = (1, 0, 0), and the conduction band is 0.05 eV higher at a point near k = (0.44, 0, 0) than at Γ.", "On 48 k-points, with the screening and the empty bands cut off at 100 eV, G₀W₀'s gap is an unconverged 4.76 eV. Extrapolating the mesh, from 16 and 48 points, changes that by +0.01 eV. Extrapolating the basis, by runs with harder PAW files and cutoffs of up to 260 eV on a coarser mesh, and by a remainder that is fitted to higher cutoffs in small cells, changes it by +0.26 eV. The numerical error is about ±0.07 eV, mostly from the basis.", "Spin–orbit coupling changes r²SCAN's gap by under 0.02 eV."]}, "run_times": {"this_property": ["G₀W₀@r²SCAN quasiparticle energies with their ground state, 6 runs (10 atoms): from 8 s (4 k-points, 338 bands, 100 eV screening cutoff) to 40 s (48 k-points, 338 bands, 100 eV screening cutoff) on 4 vCPUs (AMD EPYC), summing to 1.7 min.", "r²SCAN single point with band energies, 2 runs (10 atoms, 4×4×4 k-mesh): 4 s (bands at 1 k-point) and 8 s (bands at 12 k-points) on 4 vCPUs.", "r²SCAN+SOC single point with band energies (10 atoms, 4×4×4 k-mesh, with a search for the band edges over many further k-points): 10 s on 16 vCPUs (AMD EPYC).", "Together these used 10 vCPU-minutes."]}}